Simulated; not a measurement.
{"material": "amorphous SiO₂/largely crystalline HfO₂ with an oxide layer of 50% Na and 50% Tc, at 10.9×10¹⁴ cations/cm²", "family": "thinner and thicker dipole layers between amorphous silica and largely crystalline hafnia", "design": {"dopant": "Na", "codopant": "Tc", "share": 50, "cations": 12}, "added_cations_1e14_per_cm2": {"Na": 5.44, "Tc": 5.44}, "method": "Learned potentials made this structure. NEP89 quenched the two films, and PET-MAD relaxed them, and then, with every mass set to 25 u, melted the middle of the stack at 5000 K, held it at 3200 K for 4.5 ps, cooled it to 1400 K in 9 ps and then to 100 K, and relaxed it. r²SCAN at 500 eV (PAW, Γ point, dipole correction) then relaxed it for up to 12 steps, towards 0.12 eV/Å. Atoms tagged 0 stayed where the potentials put them, and those tagged 2 moved as one body. The undoped stacks' and crystalline oxides' values were calculated beforehand in the DFT code, with the same PAW files. A threshold shift is the vacuum step of a blank, which is the same stack with a layer of HfO₂, less this stack's. In trials with Tc alone, at eight cations a cell, no chain of bonds joined the silica to the hafnia in 8 of 11 cells. The shift of such a cell is that of two separate faces with the oxide between them, and not of a bonded gate stack. The blank's layer has as many cations as this one. What HSE06 adds to the blank is taken from a blank with eight. No cell was tested for whether bonds still join the silica to the hafnia.", "check_against_measurements": "At this dose the method failed its check. With La, Al and Y, mean shifts from the blank were 0.37 V off, where predicting no shift gives 0.29, though the three came out in the measured order. From the stack with no layer, which wasn't the check's zero, they were 0.20 V off. The measured values were interpolated or scaled from other doses, and the other elements and quantities are unchecked at this one. No measured shift was compared for Na. No measured shift was compared for Tc.", "limits": "There is no silicon channel, gate metal or fixed charge, and the layer was put at the interface by hand. The potentials have no explicit long-range electrostatics. PET-MAD's energies favour large dipoles more than r²SCAN's do, so it probably exaggerates differences between layers. The slab's free faces can set its gap. The melt's height is fixed by an assumed volume for each oxide, which the added thickness mostly repeats.", "note": "This is one small glass. Its step scatters from glass to glass by 0.6 to 1.2 V, depending on the layer, so only the mean of many is a prediction. A state's shares are as the DFT code divides it among the atoms, and another division would give other shares.", "zero_of_the_shifts": "The blank only adds HfO₂ to HfO₂, which should shift nothing, yet its vacuum step lies 0.41 ± 0.05 V from that of the stack with no layer, for an unknown cause. So the zero of these shifts is unsure by about that much, and those from the blank were mostly more negative than the measured ones.", "left_out_of_the_mean_because": "the gap was under 0.2 eV", "r2SCAN": {"vacuum_step_hafnia_less_silica_eV": 1.748, "slab_gap_eV": 0.065, "highest_filled_state_shares": {"O": 0.95, "Si": 0.0, "Hf": 0.05, "Tc": 0.0, "Na": 0.0}, "lowest_empty_state_shares": {"O": 0.49, "Si": 0.01, "Hf": 0.0, "Tc": 0.49, "Na": 0.01}, "threshold_shift_V": -3.157, "largest_force_left_eV_per_angstrom": 0.755, "dopants": {"Na": {"effective_coordination_number": 4.1, "oxygen_bond_angstrom": 2.351, "share_of_its_oxygens_on_Si": 0.26, "share_of_its_oxygens_on_Hf": 0.43}, "Tc": {"effective_coordination_number": 3.92, "oxygen_bond_angstrom": 1.717, "share_of_its_oxygens_on_Si": 0.08, "share_of_its_oxygens_on_Hf": 0.29}}, "Si_O_Si_bridges": 47, "oxygens_on_one_Si": 3, "O_O_bonds": 0}, "structure_from_the_learned_potentials": {"cell_angstrom": [10.5, 10.5, 32.0], "elements": "O O Si O O O O O O O Si O O O Si Si O O Si Si O O Si Si O O Si O Si Si O Si Si Si Si Si O Si Si O Si O Si O O O O O Si O O O O O O Si O O O O O O O Si O O Si O O O O O Hf O O Hf O O O O O Hf Hf Hf O Hf O O O O Hf O O O Hf O O Hf Hf O O O O O O O Hf O O O Hf Hf Hf O O O O O O O O Hf O O O Hf Hf Hf O Hf O Hf O O Hf O O O O Hf Hf Hf O O O O O O Tc O Na O O O O Na O Tc O Tc Tc O O O O O O O Na Na O O O Tc O Na Na O Tc O", "tags": "010111010010110100001001011111000111000000000101000011110111110111111000211212212211112222212211112211211212211121122121221121121222211211221221111111111111111111111111111111111111", "positions_angstrom": [[8.918, 8.432, 8.305], [3.519, 0.27, 12.271], [9.775, 1.052, 7.071], [8.043, 10.26, 10.009], [9.314, 8.097, 10.927], [5.695, 0.544, 10.944], [4.837, 8.443, 7.903], [9.334, 7.241, 13.675], [6.283, 1.078, 8.519], [0.777, 1.049, 6.484], [6.388, 7.925, 11.745], [5.702, 6.305, 5.475], [0.715, 0.134, 10.827], [4.745, 6.491, 9.856], [7.134, 6.383, 6.347], [0.456, 10.215, 12.377], [3.78, 4.45, 5.22], [2.109, 9.531, 5.359], [1.842, 8.138, 6.2], [5.511, 2.351, 7.873], [8.801, 4.948, 15.403], [2.535, 3.349, 7.173], [4.111, 5.93, 5.87], [7.889, 3.872, 10.312], [6.579, 3.515, 7.65], [0.576, 8.616, 12.56], [0.476, 1.415, 9.861], [3.93, 4.896, 11.754], [9.237, 8.505, 12.576], [8.315, 8.685, 9.776], [4.159, 5.885, 7.494], [8.142, 3.76, 7.372], [2.794, 3.078, 8.742], [2.658, 1.444, 12.933], [2.522, 4.192, 11.347], [10.254, 3.746, 11.976], [8.94, 2.442, 6.772], [2.239, 0.499, 6.057], [9.228, 8.556, 6.714], [8.087, 7.658, 5.945], [5.133, 6.892, 8.337], [8.111, 5.044, 6.347], [3.501, 2.99, 5.909], [4.367, 2.756, 8.942], [4.866, 2.257, 6.399], [10.475, 2.644, 10.766], [2.849, 6.98, 5.551], [6.385, 4.492, 10.442], [3.508, 9.333, 8.232], [3.264, 0.193, 7.338], [6.653, 6.576, 7.889], [2.259, 8.384, 7.769], [6.887, 8.004, 10.179], [1.088, 4.812, 11.85], [2.596, 2.679, 11.907], [4.437, 10.067, 11.163], [0.204, 7.961, 6.257], [2.426, 4.302, 9.728], [7.64, 2.268, 10.547], [6.036, 6.4, 12.146], [4.986, 8.729, 11.879], [1.251, 0.766, 13.316], [8.663, 4.085, 8.883], [6.939, 0.92, 9.994], [3.594, 9.718, 9.811], [8.882, 4.502, 11.434], [5.271, 5.502, 11.038], [1.886, 1.818, 9.189], [10.096, 3.135, 13.4], [9.102, 10.183, 6.462], [2.8, 1.732, 5.126], [9.939, 0.973, 8.691], [10.324, 7.947, 26.447], [2.978, 9.083, 20.25], [3.344, 3.655, 21.958], [6.824, 2.699, 26.449], [1.549, 5.211, 23.281], [1.577, 3.992, 26.821], [3.324, 1.224, 25.06], [7.433, 9.215, 20.946], [10.322, 9.198, 24.863], [3.324, 2.698, 26.447], [3.46, 5.634, 22.411], [10.257, 0.513, 22.457], [4.758, 0.607, 23.136], [8.98, 5.583, 19.98], [8.574, 1.553, 26.874], [3.324, 6.475, 25.062], [6.825, 6.474, 25.061], [8.572, 9.242, 26.821], [8.574, 5.362, 25.349], [8.465, 0.167, 23.236], [10.325, 6.476, 25.058], [1.573, 1.551, 26.872], [9.301, 9.3, 19.967], [4.755, 5.777, 17.274], [0.039, 5.775, 21.22], [9.91, 2.576, 19.815], [3.324, 7.948, 26.449], [5.074, 1.552, 26.873], [2.58, 7.539, 22.515], [9.849, 4.274, 18.784], [10.324, 1.225, 25.061], [7.266, 5.367, 18.308], [9.209, 7.438, 19.385], [5.075, 6.802, 26.873], [6.021, 7.537, 20.834], [6.823, 9.197, 24.865], [10.323, 3.949, 24.867], [10.443, 9.814, 16.049], [6.644, 0.198, 22.247], [3.286, 9.31, 22.182], [6.825, 7.947, 26.448], [6.03, 7.8, 18.768], [7.251, 6.022, 21.18], [5.07, 3.993, 26.822], [8.571, 3.994, 26.823], [3.299, 2.004, 14.326], [6.824, 1.225, 25.062], [6.843, 2.233, 22.381], [8.576, 6.801, 26.874], [5.074, 0.112, 25.348], [7.766, 2.341, 18.95], [8.022, 0.327, 15.375], [3.324, 3.948, 24.863], [2.156, 0.208, 19.313], [6.951, 4.195, 22.506], [1.573, 0.112, 25.346], [5.267, 5.263, 23.209], [5.074, 5.362, 25.349], [5.073, 9.242, 26.822], [8.573, 0.113, 25.348], [6.824, 3.947, 24.865], [5.812, 0.863, 20.334], [3.161, 1.907, 22.753], [1.572, 9.242, 26.819], [5.258, 8.869, 22.157], [8.601, 5.076, 23.313], [3.324, 9.196, 24.864], [10.324, 2.698, 26.449], [10.361, 4.331, 22.622], [1.573, 5.362, 25.349], [1.573, 6.802, 26.874], [10.484, 9.245, 21.614], [9.721, 7.239, 16.557], [6.11, 2.13, 13.503], [9.753, 1.788, 17.044], [9.353, 10.191, 12.77], [6.139, 2.382, 19.537], [6.945, 7.045, 16.1], [8.376, 1.655, 13.383], [0.87, 5.669, 15.07], [0.526, 9.729, 18.97], [8.394, 9.984, 18.047], [9.247, 0.83, 20.68], [1.569, 7.353, 19.905], [4.719, 8.514, 16.24], [9.797, 6.296, 15.176], [4.378, 6.418, 20.828], [6.229, 6.516, 17.562], [5.066, 2.241, 14.844], [8.786, 3.79, 21.175], [5.085, 2.486, 18.236], [2.307, 8.93, 15.064], [5.467, 0.996, 15.902], [0.412, 2.471, 21.999], [2.975, 10.424, 17.419], [1.169, 1.94, 19.279], [0.317, 7.529, 22.998], [0.897, 7.028, 10.976], [5.889, 3.784, 20.499], [1.733, 0.287, 23.227], [5.301, 3.72, 15.582], [9.166, 0.216, 16.666], [7.506, 8.541, 12.726], [0.175, 3.318, 15.575], [6.547, 9.01, 14.917], [2.397, 7.626, 17.498], [3.071, 8.861, 16.56], [2.986, 0.9, 21.119]]}, "structure_after_r2SCAN": {"cell_angstrom": [10.5, 10.5, 32.0], "elements": "O O Si O O O O O O O Si O O O Si Si O O Si Si O O Si Si O O Si O Si Si O Si Si Si Si Si O Si Si O Si O Si O O O O O Si O O O O O O Si O O O O O O O Si O O Si O O O O O Hf O O Hf O O O O O Hf Hf Hf O Hf O O O O Hf O O O Hf O O Hf Hf O O O O O O O Hf O O O Hf Hf Hf O O O O O O O O Hf O O O Hf Hf Hf O Hf O Hf O O Hf O O O O Hf Hf Hf O O O O O O Tc O Na O O O O Na O Tc O Tc Tc O O O O O O O Na Na O O O Tc O Na Na O Tc O", "tags": "010111010010110100001001011111000111000000000101000011110111110111111000211212212211112222212211112211211212211121122121221121121222211211221221111111111111111111111111111111111111", "positions_angstrom": [[8.918, 8.432, 8.305], [3.477, 0.318, 12.191], [9.775, 1.052, 7.071], [8.048, 10.286, 9.973], [9.323, 8.153, 10.928], [5.694, 0.535, 10.93], [4.837, 8.443, 7.903], [9.257, 7.305, 13.611], [6.283, 1.078, 8.519], [0.777, 1.049, 6.484], [6.381, 7.985, 11.76], [5.702, 6.305, 5.475], [0.727, 0.155, 10.834], [4.755, 6.507, 9.852], [7.134, 6.383, 6.347], [0.455, 10.297, 12.407], [3.78, 4.45, 5.22], [2.109, 9.531, 5.359], [1.842, 8.138, 6.2], [5.511, 2.351, 7.873], [8.817, 5.0, 15.354], [2.535, 3.349, 7.173], [4.111, 5.93, 5.87], [7.898, 3.888, 10.325], [6.579, 3.515, 7.65], [0.548, 8.7, 12.612], [0.471, 1.428, 9.874], [3.945, 4.941, 11.738], [9.215, 8.606, 12.564], [8.315, 8.709, 9.781], [4.159, 5.885, 7.494], [8.142, 3.76, 7.372], [2.794, 3.078, 8.742], [2.679, 1.487, 12.93], [2.54, 4.229, 11.339], [10.281, 3.781, 11.989], [8.94, 2.442, 6.772], [2.239, 0.499, 6.057], [9.228, 8.556, 6.714], [8.087, 7.658, 5.945], [5.133, 6.892, 8.337], [8.111, 5.044, 6.347], [3.501, 2.99, 5.909], [4.367, 2.756, 8.942], [4.866, 2.257, 6.399], [10.479, 2.661, 10.777], [2.849, 6.98, 5.551], [6.403, 4.531, 10.44], [3.508, 9.333, 8.232], [3.264, 0.193, 7.338], [6.653, 6.576, 7.889], [2.259, 8.384, 7.769], [6.886, 8.033, 10.182], [1.1, 4.854, 11.795], [2.618, 2.731, 11.912], [4.422, 10.078, 11.149], [0.204, 7.961, 6.257], [2.45, 4.313, 9.712], [7.624, 2.291, 10.527], [6.064, 6.446, 12.145], [4.947, 8.732, 11.855], [1.251, 0.867, 13.317], [8.663, 4.085, 8.883], [6.937, 0.933, 10.002], [3.582, 9.724, 9.794], [8.898, 4.515, 11.431], [5.296, 5.542, 11.049], [1.875, 1.828, 9.176], [10.169, 3.25, 13.441], [9.102, 10.183, 6.462], [2.8, 1.732, 5.126], [9.939, 0.973, 8.691], [10.23, 7.758, 26.111], [2.68, 8.933, 19.923], [3.263, 3.477, 21.62], [6.73, 2.51, 26.113], [1.468, 5.019, 22.95], [1.483, 3.804, 26.485], [3.23, 1.035, 24.724], [7.336, 9.029, 20.647], [10.228, 9.01, 24.527], [3.23, 2.509, 26.111], [3.364, 5.439, 22.09], [10.171, 0.345, 22.151], [4.675, 0.472, 22.824], [8.936, 5.418, 19.68], [8.48, 1.365, 26.537], [3.23, 6.286, 24.725], [6.731, 6.285, 24.725], [8.478, 9.054, 26.485], [8.48, 5.173, 25.012], [8.383, -0.018, 22.905], [10.231, 6.288, 24.721], [1.479, 1.363, 26.535], [9.132, 9.148, 19.672], [4.781, 5.789, 16.748], [-0.024, 5.567, 20.91], [9.806, 2.397, 19.39], [3.23, 7.759, 26.112], [4.979, 1.363, 26.537], [2.448, 7.351, 22.148], [9.773, 4.151, 18.379], [10.229, 1.036, 24.725], [7.191, 5.243, 17.957], [9.296, 7.272, 19.132], [4.98, 6.613, 26.537], [5.91, 7.337, 20.582], [6.729, 9.009, 24.529], [10.229, 3.76, 24.531], [10.781, 9.821, 15.808], [6.548, 0.063, 21.973], [3.141, 9.136, 21.879], [6.731, 7.758, 26.112], [5.993, 7.65, 18.525], [7.179, 5.816, 20.826], [4.976, 3.804, 26.486], [8.476, 3.805, 26.487], [3.459, 2.011, 14.274], [6.73, 1.036, 24.725], [6.787, 2.067, 22.051], [8.482, 6.613, 26.537], [4.98, -0.077, 25.012], [7.577, 2.202, 18.558], [8.42, 0.432, 15.409], [3.23, 3.759, 24.527], [2.038, 0.125, 19.062], [6.863, 4.032, 22.193], [1.478, -0.076, 25.01], [5.189, 5.108, 22.861], [4.98, 5.174, 25.013], [4.979, 9.053, 26.485], [8.478, -0.076, 25.012], [6.729, 3.758, 24.529], [5.742, 0.68, 20.036], [3.034, 1.751, 22.448], [1.478, 9.054, 26.483], [5.107, 8.712, 21.813], [8.515, 4.88, 22.963], [3.23, 9.008, 24.528], [10.23, 2.509, 26.113], [10.293, 4.118, 22.324], [1.479, 5.174, 25.013], [1.478, 6.613, 26.537], [10.411, 9.099, 21.213], [9.886, 7.277, 16.442], [6.207, 2.114, 13.38], [9.859, 1.639, 17.315], [9.339, 10.295, 12.726], [5.984, 2.199, 19.215], [7.099, 7.099, 15.896], [8.546, 1.754, 13.615], [0.859, 5.725, 14.811], [0.244, 9.9, 18.486], [8.346, 9.543, 17.628], [9.154, 0.706, 20.373], [1.4, 7.107, 19.828], [4.866, 8.559, 16.202], [9.808, 6.34, 15.067], [4.274, 6.248, 20.494], [6.235, 6.466, 17.239], [5.235, 2.126, 14.772], [8.774, 3.578, 20.802], [4.869, 2.257, 17.957], [2.807, 9.315, 14.594], [5.627, 0.763, 15.679], [0.406, 2.253, 21.852], [2.983, 10.422, 17.219], [1.186, 1.92, 19.145], [0.191, 7.372, 22.686], [0.886, 7.073, 11.139], [5.766, 3.592, 20.19], [1.655, 0.037, 22.879], [5.575, 3.518, 15.619], [9.521, 0.019, 16.71], [7.486, 8.674, 12.694], [-0.009, 3.538, 16.23], [6.844, 9.252, 15.215], [2.319, 7.663, 16.785], [3.203, 8.973, 16.205], [2.967, 0.732, 20.806]]}, "run_times": ["melt and quench of 2 cells with the learned potential PET-MAD, 64 runs (180 atoms): 3,535 to 6,091 s each on 4 vCPUs (AMD EPYC).", "r²SCAN relaxation, 128 runs (180 atoms): 208 to 1,401 s each on 16 vCPUs (AMD EPYC, Intel Xeon).", "HSE06 single point (180 atoms): 2,008 s on 16 vCPUs (AMD EPYC)."]}